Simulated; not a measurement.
{"material": "amorphous SiO₂/largely crystalline HfO₂ with an oxide layer of 50% Cs and 50% Te", "family": "dipole layers between amorphous silica and largely crystalline hafnia", "design": {"dopant": "Te", "codopant": "Cs", "share": 50}, "added_cations_1e14_per_cm2": {"Cs": 3.63, "Te": 3.63}, "method": "Learned potentials made this structure. NEP89 quenched the two films, and PET-MAD relaxed them, and then, with every mass set to 25 u, melted the middle of the stack at 5000 K, held it at 3200 K for 4.5 ps, cooled it to 1400 K in 9 ps and then to 100 K, and relaxed it. r²SCAN at 500 eV (PAW, Γ point, dipole correction) then relaxed it for up to 12 steps, towards 0.12 eV/Å. Atoms tagged 0 stayed where the potentials put them, and those tagged 2 moved as one body. The undoped stacks' and crystalline oxides' values were calculated beforehand in the DFT code, with the same PAW files. A threshold shift is the vacuum step of a blank, which is the same stack with a layer of HfO₂, less this stack's.", "check_against_measurements": "This method missed its check: for six elements, differences between mean shifts were 0.32 V off, where 0.25 was allowed and predicting no change gives 0.44. That supports a large change's direction, and not its size. The other quantities are unchecked. No measured shift was compared for Cs. No measured shift was compared for Te.", "limits": "There is no silicon channel, gate metal or fixed charge, and the layer was put at the interface by hand. The potentials have no explicit long-range electrostatics. PET-MAD's energies favour large dipoles more than r²SCAN's do, so it probably exaggerates differences between layers. The slab's free faces can set its gap. The melt's height is fixed by an assumed volume for each oxide, which the added thickness mostly repeats.", "note": "This is one small glass. Its step scatters from glass to glass by 0.6 to 1.2 V, depending on the layer, so only the mean of many is a prediction. A state's shares are as the DFT code divides it among the atoms, and another division would give other shares.", "zero_of_the_shifts": "The blank only adds HfO₂ to HfO₂, which should shift nothing, yet its vacuum step lies 0.26 ± 0.05 V from that of the stack with no layer, for an unknown cause. So the zero of these shifts is unsure by about that much, and those from the blank were mostly more negative than the measured ones.", "threshold_shift_of_all_cells_V": {"mean": -1.445, "standard_error": 0.093, "cells": 127, "mean_from_the_stack_with_no_layer": -1.183}, "r2SCAN": {"vacuum_step_hafnia_less_silica_eV": -1.16, "slab_gap_eV": 3.633, "highest_filled_state_shares": {"Si": 0.04, "O": 0.94, "Hf": 0.0, "Cs": 0.01, "Te": 0.0}, "lowest_empty_state_shares": {"Si": 0.0, "O": 0.46, "Hf": 0.27, "Cs": 0.01, "Te": 0.25}, "threshold_shift_V": -1.242, "largest_force_left_eV_per_angstrom": 0.396, "dopants": {"Cs": {"effective_coordination_number": 6.03, "oxygen_bond_angstrom": 3.03, "share_of_its_oxygens_on_Si": 0.71, "share_of_its_oxygens_on_Hf": 0.29}, "Te": {"effective_coordination_number": 3.16, "oxygen_bond_angstrom": 1.922, "share_of_its_oxygens_on_Si": 0.21, "share_of_its_oxygens_on_Hf": 0.64}}, "Si_O_Si_bridges": 44, "oxygens_on_one_Si": 8, "O_O_bonds": 0}, "structure_from_the_learned_potentials": {"cell_angstrom": [10.5, 10.5, 30.0], "elements": "Si O O O O O Si Si Si O O Si O O O O Si O Si O O Si Si O O O Si O O Si O O Si Si O Si O Si O O Si Si Si O O O O O Si O O O O O O O O O Si O O O Si O Si O Si O O O Si O Hf Hf Hf O O O O O O O O O O O O Hf Hf Hf O O Hf Hf Hf O Hf Hf O Hf Hf O O O O O Hf O O O Hf Hf O Hf O O O Hf O Hf O O O O O O O O Hf O O O O O O Hf Hf Hf O Hf O O O O O Cs O O O O O Te O Cs Te O O O Te Cs Te Cs", "tags": "111000101110100101011000000101000111100011001001010100101011011010010101222211222112211111121122212121211122111121112212211112222212212122211122111111111111111111", "positions_angstrom": [[9.65, 6.086, 11.067], [9.126, 5.105, 9.817], [4.531, 9.958, 10.189], [1.648, 9.165, 5.616], [3.771, 7.743, 5.238], [7.476, 1.032, 5.879], [2.852, 2.717, 12.016], [8.667, 5.42, 8.292], [4.744, 6.564, 11.707], [1.912, 1.465, 12.296], [5.889, 3.518, 11.451], [5.131, 8.196, 6.025], [10.444, 0.024, 12.897], [7.151, 5.95, 8.172], [3.136, 3.356, 7.182], [6.06, 6.882, 10.821], [9.757, 3.975, 6.27], [9.466, 5.475, 12.497], [4.71, 3.02, 7.154], [3.742, 2.292, 10.738], [1.971, 4.442, 9.244], [0.182, 9.459, 6.232], [2.316, 7.725, 5.935], [6.136, 0.165, 7.901], [9.752, 8.157, 5.895], [8.655, 4.036, 7.459], [6.038, 0.501, 6.342], [2.116, 9.589, 11.36], [9.465, 2.635, 5.465], [2.018, 5.168, 10.679], [4.958, 1.707, 6.216], [1.26, 6.576, 5.515], [10.224, 6.617, 6.08], [3.498, 8.923, 10.896], [3.947, 3.181, 13.172], [5.279, 2.504, 10.281], [4.853, 7.369, 18.698], [5.891, 5.716, 7.184], [1.317, 1.88, 8.483], [0.708, 3.971, 6.987], [5.998, 10.313, 9.498], [5.384, 3.998, 12.973], [0.189, 0.71, 8.642], [9.818, 6.382, 7.651], [7.121, 8.611, 12.544], [0.458, 9.828, 7.808], [9.933, 0.17, 5.516], [6.28, 1.22, 10.333], [9.016, 1.282, 6.233], [1.823, 3.952, 11.771], [6.062, 6.858, 6.01], [0.176, 0.492, 10.268], [9.345, 1.273, 7.853], [4.539, 5.926, 8.075], [3.307, 7.775, 9.787], [2.402, 7.455, 7.545], [8.782, 7.445, 10.759], [9.585, 5.311, 5.342], [0.99, 0.231, 11.71], [3.547, 5.647, 11.025], [4.741, 8.423, 7.596], [4.08, 8.019, 12.148], [7.148, 9.664, 17.331], [5.104, 2.772, 8.698], [7.284, 8.047, 11.095], [5.697, 9.625, 5.519], [1.774, 3.389, 8.052], [0.828, 6.248, 10.815], [5.662, 4.224, 6.584], [5.14, 5.608, 12.982], [3.788, 7.325, 8.352], [7.041, 9.166, 9.883], [4.252, 4.414, 24.322], [7.752, 9.667, 24.34], [6.002, 1.75, 23.225], [7.752, 0.635, 22.948], [2.576, 7.309, 21.06], [6.213, 0.476, 17.232], [6.004, 8.372, 24.709], [4.253, 3.161, 22.737], [7.756, 8.416, 22.755], [6.423, 4.995, 16.809], [0.652, 2.137, 18.881], [6.0, 5.562, 24.755], [5.999, 0.316, 24.761], [5.979, 2.038, 21.048], [5.923, 9.808, 21.011], [4.25, 8.465, 20.66], [7.826, 3.16, 20.556], [9.516, 5.983, 19.465], [5.928, 7.211, 21.079], [4.252, 0.634, 22.94], [6.262, 5.586, 18.854], [0.63, 3.197, 20.668], [4.252, 9.668, 24.337], [0.752, 0.635, 22.941], [0.752, 4.416, 24.327], [9.573, 0.48, 18.764], [4.254, 8.414, 22.753], [0.222, 3.223, 16.984], [7.75, 4.414, 24.325], [0.942, 10.057, 18.92], [2.502, 0.318, 24.758], [9.329, 9.625, 20.294], [4.338, 4.692, 18.792], [7.986, 4.412, 18.922], [2.504, 7.004, 23.234], [9.498, 3.122, 24.7], [9.635, 1.552, 16.953], [8.751, 9.741, 17.217], [4.299, 3.395, 20.525], [0.744, 8.565, 20.558], [9.505, 8.374, 24.711], [7.603, 8.462, 20.634], [7.777, 6.976, 19.114], [9.554, 1.942, 21.084], [7.753, 5.89, 22.942], [9.501, 1.753, 23.229], [9.623, 4.501, 20.837], [9.504, 7.005, 23.235], [2.504, 5.563, 24.755], [4.107, 9.902, 19.085], [0.641, 2.438, 15.074], [2.468, 9.803, 20.992], [2.439, 2.042, 21.088], [2.503, 3.123, 24.693], [0.747, 3.162, 22.743], [9.503, 0.318, 24.762], [2.502, 1.751, 23.223], [7.752, 3.162, 22.74], [3.894, 6.761, 16.139], [9.502, 5.563, 24.755], [0.754, 5.887, 22.941], [8.99, 4.154, 16.035], [0.752, 8.413, 22.753], [5.875, 0.629, 19.435], [0.752, 9.669, 24.336], [6.003, 7.005, 23.233], [6.001, 3.12, 24.694], [2.536, 0.629, 19.566], [7.797, 1.558, 19.249], [0.548, 7.247, 19.131], [4.253, 5.887, 22.936], [2.502, 8.375, 24.707], [8.434, 1.512, 14.438], [8.895, 2.708, 11.732], [6.393, 8.421, 16.488], [6.071, 4.452, 20.541], [2.248, 3.83, 17.058], [6.939, 9.379, 18.918], [4.212, 1.931, 19.171], [7.24, 3.466, 16.056], [6.456, 3.654, 14.156], [8.422, 7.139, 14.595], [4.466, 8.248, 17.03], [9.449, 7.241, 21.144], [0.263, 4.841, 18.25], [2.288, 4.341, 20.06], [2.462, 5.24, 18.337], [1.79, 5.529, 14.307], [10.052, 0.827, 14.972], [5.806, 0.179, 13.78]]}, "structure_after_r2SCAN": {"cell_angstrom": [10.5, 10.5, 30.0], "elements": "Si O O O O O Si Si Si O O Si O O O O Si O Si O O Si Si O O O Si O O Si O O Si Si O Si O Si O O Si Si Si O O O O O Si O O O O O O O O O Si O O O Si O Si O Si O O O Si O Hf Hf Hf O O O O O O O O O O O O Hf Hf Hf O O Hf Hf Hf O Hf Hf O Hf Hf O O O O O Hf O O O Hf Hf O Hf O O O Hf O Hf O O O O O O O O Hf O O O O O O Hf Hf Hf O Hf O O O O O Cs O O O O O Te O Cs Te O O O Te Cs Te Cs", "tags": "111000101110100101011000000101000111100011001001010100101011011010010101222211222112211111121122212121211122111121112212211112222212212122211122111111111111111111", "positions_angstrom": [[9.544, 5.997, 11.075], [9.116, 5.044, 9.788], [4.481, 9.837, 10.125], [1.648, 9.165, 5.616], [3.771, 7.743, 5.238], [7.476, 1.032, 5.879], [2.679, 2.559, 11.914], [8.667, 5.42, 8.292], [4.668, 6.46, 11.74], [1.718, 1.333, 12.3], [5.683, 3.438, 11.407], [5.131, 8.196, 6.025], [10.322, -0.421, 12.684], [7.151, 5.95, 8.172], [3.136, 3.356, 7.182], [5.973, 6.805, 10.834], [9.757, 3.975, 6.27], [9.206, 5.289, 12.429], [4.71, 3.02, 7.154], [3.598, 2.099, 10.661], [1.95, 4.495, 9.199], [0.182, 9.459, 6.232], [2.316, 7.725, 5.935], [6.136, 0.165, 7.901], [9.752, 8.157, 5.895], [8.655, 4.036, 7.459], [6.038, 0.501, 6.342], [2.095, 9.508, 11.295], [9.465, 2.635, 5.465], [1.926, 5.11, 10.688], [4.958, 1.707, 6.216], [1.26, 6.576, 5.515], [10.224, 6.617, 6.08], [3.473, 8.818, 10.877], [3.708, 3.068, 13.082], [5.147, 2.4, 10.258], [3.557, 6.24, 18.033], [5.891, 5.716, 7.184], [1.317, 1.88, 8.483], [0.708, 3.971, 6.987], [5.959, 10.236, 9.483], [5.163, 3.848, 12.939], [0.189, 0.71, 8.642], [9.818, 6.382, 7.651], [7.058, 8.464, 12.606], [0.458, 9.828, 7.808], [9.933, 0.17, 5.516], [6.167, 1.136, 10.333], [9.016, 1.282, 6.233], [1.651, 3.77, 11.601], [6.062, 6.858, 6.01], [0.129, 0.441, 10.235], [9.345, 1.273, 7.853], [4.539, 5.926, 8.075], [3.269, 7.65, 9.801], [2.402, 7.455, 7.545], [8.696, 7.359, 10.763], [9.585, 5.311, 5.342], [0.914, 0.065, 11.639], [3.436, 5.557, 11.106], [4.741, 8.423, 7.596], [4.029, 7.94, 12.154], [5.952, 8.575, 16.759], [5.104, 2.772, 8.698], [7.207, 7.957, 11.133], [5.697, 9.625, 5.519], [1.774, 3.389, 8.052], [0.723, 6.16, 10.918], [5.662, 4.224, 6.584], [5.102, 5.48, 12.978], [3.788, 7.325, 8.352], [6.99, 9.097, 9.923], [3.004, 3.12, 23.693], [6.504, 8.373, 23.712], [4.754, 0.456, 22.597], [6.504, -0.659, 22.319], [1.317, 6.042, 20.353], [4.976, -0.64, 16.68], [4.755, 7.079, 24.081], [3.005, 1.868, 22.109], [6.507, 7.122, 22.126], [5.372, 4.396, 16.49], [-0.322, 0.85, 18.346], [4.752, 4.268, 24.126], [4.75, -0.978, 24.133], [4.744, 0.766, 20.46], [4.666, 8.549, 20.406], [2.972, 7.291, 20.012], [6.589, 1.906, 19.973], [8.266, 4.733, 18.956], [4.669, 5.914, 20.362], [3.004, -0.66, 22.311], [4.958, 4.629, 18.589], [-0.578, 2.049, 20.047], [3.003, 8.375, 23.708], [-0.497, -0.658, 22.312], [-0.496, 3.122, 23.699], [8.391, -0.612, 18.242], [3.006, 7.12, 22.125], [-0.77, 2.093, 16.655], [6.502, 3.12, 23.697], [-0.318, 8.802, 18.357], [1.254, -0.975, 24.129], [8.076, 8.416, 19.716], [3.152, 3.597, 18.407], [6.709, 3.183, 18.27], [1.255, 5.71, 22.606], [8.25, 1.828, 24.072], [8.475, 0.567, 16.498], [7.543, 8.712, 16.69], [3.121, 2.155, 20.004], [-0.508, 7.323, 19.902], [8.257, 7.081, 24.082], [6.39, 7.318, 20.021], [6.611, 5.83, 18.584], [8.394, 0.671, 20.346], [6.504, 4.596, 22.313], [8.253, 0.459, 22.601], [8.238, 3.235, 20.353], [8.255, 5.712, 22.607], [1.256, 4.269, 24.126], [2.856, 8.724, 18.477], [-0.086, 1.348, 14.884], [1.225, 8.544, 20.379], [1.194, 0.778, 20.51], [1.255, 1.829, 24.064], [-0.501, 1.868, 22.115], [8.255, -0.976, 24.133], [1.254, 0.458, 22.595], [6.503, 1.869, 22.112], [2.909, 5.69, 15.346], [8.254, 4.269, 24.127], [-0.495, 4.593, 22.313], [8.219, 3.436, 16.009], [-0.496, 7.119, 22.125], [4.601, -0.57, 18.816], [-0.496, 8.375, 23.708], [4.754, 5.711, 22.605], [4.752, 1.827, 24.066], [1.274, -0.562, 18.976], [6.53, 0.338, 18.666], [-0.794, 6.018, 18.436], [3.005, 4.594, 22.308], [1.254, 7.081, 24.079], [7.912, 0.853, 13.693], [8.67, 2.556, 11.512], [5.242, 7.367, 15.855], [4.921, 3.208, 20.076], [1.147, 2.927, 16.772], [5.668, 8.171, 18.304], [2.967, 0.756, 18.592], [6.39, 2.893, 16.069], [6.175, 3.336, 14.078], [7.722, 6.353, 14.617], [3.342, 7.134, 16.313], [8.266, 6.0, 20.545], [-0.765, 3.405, 18.322], [1.231, 3.193, 19.844], [1.302, 4.196, 18.168], [0.656, 4.511, 14.248], [9.257, -0.115, 14.383], [5.243, -0.094, 13.691]]}, "run_times": ["melt and quench of 2 cells with the learned potential PET-MAD, 64 runs (162 atoms): 2,031 to 5,428 s each on 4 vCPUs (AMD EPYC, Intel Xeon).", "r²SCAN relaxation, 127 runs (162 atoms): 138 to 1,164 s each on 16 vCPUs (AMD EPYC, Intel Xeon).", "HSE06 single point, 4 runs (162 atoms): 661 to 1,314 s each on 16 vCPUs (AMD EPYC, Intel Xeon)."]}